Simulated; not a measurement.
{"formula": "Sr2GeN2", "space_group": "Cmce", "property": "surface energy and work function", "of": {"face": "(0 0 1)", "termination": "Ge, with SrN at 0.46 Å beneath it as cut"}, "method": {"name": "r²SCAN on a slab", "program": "dft", "known_error": "In our r²SCAN tests, work functions were 0.2 eV too low on average and up to 0.7 (37 faces of 16 crystals), and five elements' mean surface energies within 21% of measurement; compounds' are untested."}, "notes": ["The surface stress is rough: in our test on one face of a metal, it went from 0.8 to 1.9 N/m with the mesh and the thickness.", "The cut breaks 6.5 Sr–N (2.66 Å) bonds per nm², for the two new faces together.", "The slab is bare and stoichiometric. A learned potential (PET-OMat) chose its cut and starting positions, from which r²SCAN relaxed it. A reconstruction may have been missed, and no other thickness was tried.", "The remaining notes are on the crystal's structure and ground state.", "A real form can lie above another if it is made at high pressure or temperature. DFT can also misrank two forms, as r²SCAN puts rutile above anatase, and hcp Co above bcc."], "caution": "Some of these results are doubtful; see the notes after them.", "structure": {"cell": {"a": 5.425, "b": 11.365, "c": 12.2}, "sites": [["Sr", "8f", 0, 0.0481, 0.1422], ["Sr", "8f", 0, 0.144, 0.5588], ["Ge", "8f", 0, 0.2398, 0.3203], ["N", "8f", 0, 0.0794, 0.3586], ["N", "8f", 0, 0.1604, 0.9401]], "relaxed_in": "r²SCAN", "starting_structure": "a calculated one from the Materials Project", "slab": {"atoms": 20, "thickness_A": 12.2, "surface_cell": {"a": 5.42, "b": 6.3, "gamma": 64.5}}}, "values": {"surface_energy_J_per_m2": 0.7, "work_function_eV": null, "tensile_surface_stress_averaged_over_directions_N_per_m": 1.0, "outer_atoms_move_out_from_slab_middle_A": {"Ge": 0.01}}, "ground_state": {"method": "r²SCAN", "program": "dft", "energy_above_hull_meV_per_atom": 7, "magnetic_order": "none"}, "notes_on_the_results": {"notes": ["The crystal has next to no gap, but the slab has one of 0.25 eV, and its Fermi level is taken at the middle of that. So its levels are unreliable, and aren't given as values.", "The remaining notes are on the crystal's structure and ground state.", "The crystal lies 7 meV per atom above another structure of this formula, a measured one (COD 1005028) in space group P4_2/mbc.", "The ground state's bands, in r²SCAN, touch or overlap only slightly, and that functional can close a real gap."]}, "run_times": {"this_property": ["The learned potential PET-OMat, first guess at the structure, which DFT may not use (20 atoms): 9 s on 4 vCPUs (AMD EPYC).", "The learned potential PET-OMat, screening and relaxations of candidate slabs, 4 runs: from 36 s (at most 112 atoms, 1 face) to 5.6 min (at most 112 atoms, 13 faces) on 16 vCPUs (AMD EPYC), summing to 9.9 min.", "r²SCAN relaxation in a fixed cell, 2 runs (cell with vacuum, 5 steps): 66 s (20 atoms, 49 k-points) and 3.0 min (80 atoms, 12 k-points) on 16 vCPUs (Intel Xeon).", "r²SCAN relaxation in a fixed cell (40 atoms, 21 k-points, cell with vacuum, 5 steps): 4.1 min on 4 vCPUs (Intel Xeon).", "r²SCAN single point, 2 runs (cell with vacuum): 1.7 min (20 atoms, 100 k-points) and 4.3 min (80 atoms, 25 k-points) on 4 vCPUs (Intel Xeon).", "r²SCAN single point, 3 runs: from 16 s to 3.7 min (both of those: 20 atoms, 600 k-points) on 16 vCPUs, summing to 4.5 min.", "r²SCAN single point (20 atoms, 600 k-points): 4 s on one H100 GPU.", "r²SCAN single point with band energies, 2 runs (cell with vacuum): 42 s (20 atoms, 100 k-points, bands at 26 k-points) and 2.4 min (80 atoms, 25 k-points, bands at 12 k-points) on 16 vCPUs (Intel Xeon).", "Together these used 6.5 vCPU-hours and 4 s of an H100.", "These runs were for 3 cuts of its faces together."]}}